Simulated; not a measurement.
{"formula": "Ba4Se", "space_group": "Pm-3m", "property": "magnetic ground state among collinear orders", "method": {"name": "r²SCAN+rVV10", "program": "dft", "known_error": "On metals with no moment on V to Ni or in an f shell in our tests, it told rightly whether a magnet has a net moment or is an antiferromagnet in 4 of 7, gave moments to 7 of 18 that have no magnetic order, and made weak magnets' moments several times too large. Its competing phases and elements may have used any of our builds. Put on one zero, their energies agreed within 0.13 meV per atom in nine of ten, but about one magnetic run in fifty ended in another state."}, "notes": ["The moments are spins alone, and a site's is that within a sphere whose radius is about 0.4 of its atom's shortest bond.", "A label such as Ba1 counts that element's sites, in the structure's order."], "caution": "Some of these results are doubtful; see the notes after them.", "values": {"magnetic_order": "antiferromagnetic", "kind_of_order_is_decided_in_this_method": true, "net_moment_μB_per_formula_unit": 0.0, "site_moments_μB": {"Ba1": [0.33, -0.33]}}, "structure": {"cell": {"a": 6.514}, "sites": [["Ba", "1a", 0, 0, 0], ["Ba", "3c", 0, 0.5, 0.5], ["Se", "1b", 0.5, 0.5, 0.5]], "relaxed_in": "r²SCAN+rVV10", "starting_structure": "a calculated one from the Alexandria database"}, "ground_state": {"method": "r²SCAN+rVV10", "program": "dft", "energy_above_hull_meV_per_atom": 118}, "notes_on_the_results": {"notes": ["By their coarse meshes of k-points, the list's energies can be several meV off.", "Spins are opposed in all of the Ba1–Ba1 pairs at 6.51 Å and in none at 9.21 Å. The spins form alternating (111) layers, 3.8 Å apart. Only some starts reach its moments, and DFT often gives such a metal moments that the real one lacks, so this one's may not be real.", "This is the lowest state found from five collinear starts. The list's distances and energies, per magnetic atom, are from rougher runs with fewer k-points, on the structure relaxed from parallel spins. With the full k-points, and relaxed only where that promised a gain, this state lies 54 meV per magnetic atom below parallel spins. Relaxing this order promised next to no gain, so its structure is the one to which the parallel start relaxed. The atoms that count as magnetic here are 1/4 of the Ba."]}}